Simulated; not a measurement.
{"formula": "Cu2CdGeSe2S2", "space_group": "C2", "property": "point defect", "of": {"defect": "In on Cd's site"}, "method": {"name": "r²SCAN supercell at one k-point, searched from several starting structures in PBEsol, corrected for its size, and set against HSE06's band edges", "program": "VASP 6.6.1, with our DFT code for the band edges and the permittivity, and pydefect 0.10.1 for the correction", "known_error": "Twenty donors' levels were 0.15 eV from measured ones on average, but the seven deeper than 0.1 eV were 0.4 off and the worst 1.4; formation energies were 0.5 eV off for Schottky and Frenkel pairs, nearly all in halides, and a like calculation of neutral oxygen vacancies was 0.8 eV off."}, "notes": ["Only the nearest neighbours are listed, so longer bonds may be left out.", "The remaining notes are on the crystal's structure and ground state.", "r²SCAN puts Cu's and Ag's filled d levels too high, so such a compound's gap is typically 0.6 to 1.1 eV too narrow, and can close."], "caution": "Some of these results are doubtful; see the notes after them.", "values": {"host_band_gap_eV": 1.2, "stable_charges": [1, 0], "transition_levels": [{"charges": "+1/0", "above_valence_band_eV": 1.19, "below_conduction_band_eV": 0.01, "kind": "shallow donor"}], "formation_energy_with_fermi_level_at_valence_band_top_eV": {"+1": -0.25, "0": 0.94, "-1": 2.89}, "formation_energy_with_fermi_level_in_mid_gap_eV": 0.35, "growth_for_these_energies": {"favours_the_defect": "most", "chemical_potentials_from_elements_at_0_K_eV": {"In": -1.17, "Cd": -1.05}, "in_equilibrium_with": ["the phases into which the crystal would decompose, in its place", "solid CdSe from the Materials Project", "solid GeSe₂ from the Materials Project", "solid InGeSe₃ from OQMD"]}}, "structure": {"cell": {"a": 12.092, "b": 5.626, "c": 5.64, "beta": 117.02}, "sites": [["Cu", "4c", 0.2505, 0, 0.2798], ["Cd", "2a", 0, 0.4955, 0], ["Ge", "2b", 0, 0.015, 0.5], ["Se", "4c", 0.1381, 0.7775, 0.8663], ["S", "4c", 0.1313, 0.2344, 0.4021]], "relaxed_in": "r²SCAN", "starting_structure": "a calculated one from the Open Quantum Materials Database"}, "ground_state": {"method": "r²SCAN", "program": "our DFT code", "energy_above_hull_meV_per_atom": 12, "magnetic_order": "none"}, "notes_on_the_results": {"notes": ["Charges from +1 to −1 were calculated, in a supercell of 48 atoms whose images lie 10.4 Å apart. There, at one mean-value k-point, away from Γ, VASP relaxed eleven defect structures with PBEsol, and then, with r²SCAN, the best at each charge that the defect held. A relaxation stops, often at its first step in the second functional, once it is predicted to gain under 4 meV more in the first or 8 meV in the second, and that gain is counted. One that runs out of steps may have up to 50 meV left. The size correction (after Kumagai and Oba) uses a static permittivity of 11.2 to 11.5 by axis, from our DFT code's perturbation theory with r²SCAN. That functional gives this crystal a direct gap of only 0.44 eV, so the permittivity is a rough one, from a coarse k-mesh that avoids the points of high symmetry.", "Aligned by the mean electrostatic potential, HSE06's valence-band top lies 0.59 eV below r²SCAN's, and its conduction-band bottom 0.15 eV above r²SCAN's, whose gap is 0.46 eV with the supercell's settings. Unless it is said below, a deep level stays put while those edges move, so its depth changes by that edge's shift.", "The level (+1/0) is shallow: no deeper state of its electron was found by a search that began in PBEsol, and a hydrogen-like model with a calculated band mass of 0.12 free-electron masses binds it by roughly 0.013 eV. No negative state was found to be stable in the gap (though the crossing (+1/−1) lies only 0.37 eV inside the conduction band).", "At a charge of +1, it has 2 S at 2.51 Å and 2 Se at 2.60 Å, where Cd had 2 S at 2.56 Å and 2 Se at 2.65 Å.", "At a charge of −1 it or the atoms near it can rearrange, but the best such structure that was found misses being stable by 0.75 eV where it comes nearest: it has 2 S at 2.86 Å and 2 Se at 2.93 Å, where Cd had 2 S at 2.56 Å and 2 Se at 2.65 Å, and lies 0.5 Å off the site.", "These energies put the crystal 12 meV per atom above its competing phases of other formulas, which is within the functional's error, so it is taken as level with them, which narrows the chemical potentials' range or fixes them.", "With the Fermi level less than 0.25 eV above the valence-band top its energy is below zero, so it would form until it had pushed the Fermi level back."]}, "run_times": {"this_property": ["Our DFT code, r²SCAN single point (8 atoms, 60 k-points): 11 s on 4 vCPUs (Intel Xeon 6975P-C).", "Our DFT code, HSE06 single point with band energies (8 atoms, 5×5×5 k-mesh, bands at 2 k-points): 2.0 min on 16 vCPUs (AMD EPYC).", "Our DFT code, r²SCAN single point with band energies (8 atoms, 5×5×5 k-mesh, bands at 4 k-points): 14 s on 4 vCPUs (AMD EPYC).", "Our DFT code, r²SCAN DFPT permittivity and Born charges with their ground state (8 atoms, 48 k-points): 1.8 min on 16 vCPUs (AMD EPYC).", "Our DFT code, r²SCAN DFPT Γ-point phonons with their ground state (8 atoms, 48 k-points): 12 min on 16 vCPUs (AMD EPYC).", "pydefect, finite-size charge corrections, 10 runs: 2 to 4 s each on 4 vCPUs (Intel Xeon), summing to 29 s.", "Its runs, timed or not, include those on the perfect crystal, and any on an element, but not those behind its hull of competing phases."]}}